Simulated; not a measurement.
{"formula": "KReBr6", "space_group": "C2/c", "property": "magnetic ordering temperature, exchange couplings and magnons", "method": {"name": "r²SCAN linear response, with a classical Monte Carlo", "program": "The DFT code and UppASD 6.0.2"}, "notes": ["These values belong to the calculated collinear order, which may well not be the real one, and another order would have others.", "The spins are turned slightly, with all the electrons free to relax, and the energy is mapped on E = −Σ J e·e over pairs of unit vectors, so a positive J favours parallel spins.", "The Curie–Weiss temperature is much rougher than an ordering temperature, and can have the wrong sign where couplings compete.", "A coupling's neighbours are the number of such pairs that an atom of its first site has, on average.", "The values leave out spin–orbit coupling.", "The remaining notes are on the crystal's structure and ground state.", "Without a U, r²SCAN+rVV10 can turn an insulating oxide or halide with moments into a metal.", "The magnetic orders were compared without spin–orbit coupling, which is strong on Re, and can change which is lowest.", "r²SCAN+rVV10 can give a metal moments that are too large, or that the real one lacks, and can choose the wrong order."], "caution": "Some of these results are doubtful; see the notes after them.", "structure": {"cell": {"a": 9.917, "b": 8.54, "c": 11.557, "beta": 96.76}, "sites": [["K", "4e", 0, 0.5102, 0.25], ["Re", "4c", 0.25, 0.25, 0], ["Br", "8f", 0.0207, 0.1689, 0.9174], ["Br", "8f", 0.1788, 0.4717, 0.5082], ["Br", "8f", 0.1887, 0.2009, 0.2013]], "relaxed_in": "r²SCAN+rVV10", "starting_structure": "a calculated one from the Alexandria database"}, "values": {"curie_temperature_K": 139, "mean_field_temperature_K": 204, "curie_weiss_temperature_K": 204, "model_keeps_the_order": true, "magnon_bandwidth_meV": 106, "spin_wave_stiffness_meV_Å2": 308, "exchange_stiffness_pJ_per_m": 1.0, "mean_spins_with_what_they_induce_μB": {"Re": 2.0}, "chief_couplings": [{"pair": "Re–Re", "distance_Å": 6.54, "neighbours": 2, "J_meV": 14.2}, {"pair": "Re–Re", "distance_Å": 6.54, "neighbours": 2, "J_meV": 7.4}, {"pair": "Re–Re", "distance_Å": 7.16, "neighbours": 2, "J_meV": 4.5}, {"pair": "Re–Re", "distance_Å": 7.19, "neighbours": 4, "J_meV": -0.6}, {"pair": "Re–Re", "distance_Å": 13.09, "neighbours": 2, "J_meV": 0.9}, {"pair": "Re–Re", "distance_Å": 13.09, "neighbours": 2, "J_meV": 0.0}]}, "ground_state": {"method": "r²SCAN+rVV10", "program": "dft", "energy_above_hull_meV_per_atom": 16, "magnetic_order": "ferromagnetic", "kind_of_order_is_decided_in_this_method": false}, "notes_on_the_results": {"notes": ["An oxide or a halide without a gap is often a false metal, whose couplings can be far from the real crystal's.", "In this calculation it is a metal.", "All of one atom's couplings add up to: Re +52.8 meV. The model fades them out between 12 and 24 Å, and each sum is of the faded ones, though the chief couplings are given whole.", "In the model this order is stable against every small turn, so no spiral, canting or other order lies lower.", "The magnons are from linear spin-wave theory without anisotropy. Their stiffness is the geometric mean of three principal values that run from 87 to 710 meV Å². The higher magnons would be broadened by the electrons' spin flips.", "The response is on a k-mesh of 192 points, with a smearing of 0.1 eV.", "A metal's distant couplings converge slowly. In our test on 142 metals of up to 16 atoms, by the force theorem, a k-mesh 1.5 times as fine, with the couplings faded out by 36 Å, changed the mean-field temperature by a median 1%. It changed those stiffnesses and magnon speeds that we would give as values by a median 3%, and one in ten by over 14%, and it reversed the order's stability against small turns in 9 of the metals.", "The remaining notes are on the crystal's structure and ground state.", "The magnetic order is undecided, since the lowest states are too close to rank with confidence."]}, "run_times": {"this_property": ["r²SCAN single point (16 atoms, 30 k-points, spin-polarised, light settings): 40 s on 4 vCPUs (Intel Xeon).", "r²SCAN single point with exchange couplings (16 atoms, 192 k-points, spin-polarised): 9.3 min on 8 vCPUs (Intel Xeon).", "UppASD, classical Heisenberg Monte Carlo temperature scan with the model's ground state and spin waves (2 spins and 236 couplings per cell, supercells of some thousands of spins): 1.8 min on 2 vCPUs (Intel Xeon).", "Together these used 80 vCPU-minutes."]}}